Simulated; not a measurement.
{"formula": "GdCrSO6", "space_group": "P-31c", "property": "band gap", "method": {"name": "HSE06, without phonons or spin–orbit coupling", "program": "dft", "known_error": "In our tests on 44 magnetic insulators of 3d metals, HSE06 missed the measured gap, mostly an edge of absorption, by 0.7 eV on average, and was usually too wide."}, "notes": ["Whether the gap is direct is judged in the zone of the magnetic cell, which is twice as large as the crystal's primitive cell and folds its bands.", "Excitations within a partly filled d shell can absorb light far below this gap.", "HSE06 with spin–orbit coupling isn't set up here for magnets.", "The remaining notes are on the crystal's structure and ground state.", "r²SCAN+U can choose the wrong magnetic order, or give one to a crystal that really has none."], "values": {"band_gap_eV": 4.61, "gap_type": "direct", "least_direct_gap_eV": 4.61, "band_gap_with_spin_orbit_eV": null, "sizes_of_the_largest_moments_within_atomic_spheres_μB": {"Gd": 6.88, "Cr": 2.4}}, "structure": {"cell": {"a": 4.862, "c": 9.633}, "sites": [["Gd", "2b", 0, 0, 0], ["Cr", "2c", "1/3", "2/3", 0.25], ["S", "2d", "2/3", "1/3", 0.25], ["O", "12i", 0.0439, 0.394, 0.6497]], "relaxed_in": "r²SCAN+U (U = 1 eV on Cr)", "starting_structure": "a calculated one from the Open Quantum Materials Database"}, "ground_state": {"method": "r²SCAN+U", "program": "dft", "energy_above_hull_meV_per_atom": 315, "band_gap_eV": 3.25, "magnetic_order": "antiferromagnetic"}, "run_times": {"this_property": ["HSE06 single point with band energies (36 atoms, 16 k-points, bands at 4 k-points, spin-polarised): 2.0 min on 16 vCPUs (Intel Xeon)."]}}